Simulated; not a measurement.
{"formula": "BaNdCo2O5", "space_group": "P4/mmm", "property": "optical response and colour of a metal", "method": {"name": "r²SCAN+U (U = 2.3 eV on Co)", "program": "our DFT code", "known_error": "In our tests on 21 metals, its reflectance near 633 nm missed the measured one by 4 percentage points in the median, but by 19 to 28 in copper, TiN and AuAl₂, and in an earlier test by 38 in VN."}, "notes": ["The spectrum is that of independent particles, without local fields or spin–orbit coupling. The free electrons' damping isn't calculated, but taken as 0.1 eV. The transitions between bands are smeared by 0.1 eV, and their lifetimes, which would smooth peaks and dips, are left out.", "A reflectance is a flat surface's at normal incidence, and the colour is that of its mirror reflection in daylight. They and ε are means over polarisations. The film is free-standing and has that mean ε, and the sunlight is AM1.5G. The sphere is far smaller than the wavelength, and a value for a range is a mean over photon energy.", "These are the figures of the magnetic order that is given, and can change much with that order. The plasma energy and colour can be far off if the moments are false. The 4f electrons of Nd are held in the core, so every transition from or to them is missing.", "The lowest plasmon is taken as the first energy at which ε₁ rises through zero with an ε₂ under 2, or under 5 if that zero is sharp. The strongest peak of energy loss can lie far higher.", "The remaining notes are on the crystal's structure and ground state.", "A real form can lie above another if it is made at high pressure or temperature. DFT can also misrank two forms, as r²SCAN puts rutile above anatase, and hcp Co above bcc.", "Nd is calculated as trivalent, with its 4f electrons held in the core, so their moment and levels are left out. Its PAW file is pslibrary's, regenerated with an added f projector that was set by agreement with VASP.", "r²SCAN+U can choose the wrong magnetic order, or give one to a crystal that really has none.", "With a U, an order of the d orbitals can distort a crystal far more than it really does."], "caution": "The crystal's structure or ground state is in some doubt; see the notes after the results.", "structure": {"cell": {"a": 3.928, "c": 7.66}, "sites": [["Ba", "1a", 0, 0, 0], ["Nd", "1b", 0, 0, 0.5], ["Co", "2h", 0.5, 0.5, 0.2555], ["O", "1c", 0.5, 0.5, 0], ["O", "4i", 0, 0.5, 0.3037]], "relaxed_in": "r²SCAN+U (U = 2.3 eV on Co)", "starting_structure": "a measured one from the Crystallography Open Database"}, "values": {"unscreened_plasma_energy_of_free_electrons_eV": 2.5, "least_unscreened_plasma_energy_over_polarisations_eV": 0.11, "polarisation_of_plasmon_and_onset": "across c", "lowest_plasmon_eV": 1.4, "interband_onset_eV": null, "width_of_clear_window_above_plasmon_eV": 0.0, "reflectance_percent": {"450 nm": 14, "550 nm": 14, "633 nm": 11, "650 nm": 11}, "permittivity_at_633_nm": {"ε1": 3.9, "ε2": 0.81}, "interband_ε2": {"0.5 eV": 3.4, "0.75 eV": 2.5, "1 eV": 0.88, "1.25 eV": 0.89, "1.5 eV": 0.76, "2 eV": 0.78, "3 eV": 1.5, "5 eV": 1.5}, "colour_CIELAB": {"L*": 44, "a*": -6, "b*": -1, "C*": 6}, "sunlight_absorbed_by_an_opaque_piece_percent": 76, "daylight_through_a_10_nm_film_percent": 85, "width_of_hyperbolic_range_eV": 0.92, "absorption_of_a_small_sphere_in_water_um2_per_um3": {"400 to 700 nm": 6.4, "700 to 1350 nm": 16}, "mean_interband_ε2_from_800_to_2500_nm": 1.6}, "ground_state": {"method": "r²SCAN+U", "program": "our DFT code", "energy_above_hull_meV_per_atom": 15, "magnetic_order_without_4f_moments": "antiferromagnetic"}, "notes_on_the_results": {"notes": ["The free electrons' plasma energy is 2.50 eV (3.1 across c and 0.1 along c). The plasmon is given for light polarised across c, where the crystal conducts best. With the transitions between bands, the lowest plasmon lies at 1.40 eV, where that polarisation's ε₁ rises through zero and ε₂, with the free electrons' part, is 1.4. By axis, the lowest plasmons are: 1.40 eV across c and none under 8 eV along c.", "Up to 8 eV, the mean ε₂ of the transitions between bands has a local peak of 3.5 at 3.7 eV. For light polarised across c, the ε₂ of the transitions between bands is already over 1 at 0.3 eV, the lowest energy that is looked at, so no onset is given. But it falls under 1 higher up. Counting only energies below 5 eV, it stays there longest from 1.44 eV, and that stretch ends at 1.97 eV. It is over 1 at the plasmon, so no clear window, in which it would stay under 1, opens there.", "At 633 nm, depending on the polarisation, it reflects 9% across c and 16% along c, a contrast of 7 points.", "Between 0.5 and 5 eV, a small sphere of it in water absorbs with its most prominent peak at 1.09 eV, where its cross-section for each volume is 48 μm² per μm³ and ε is −3.3 + 1.6i for the polarisation that absorbs most. The sphere's plasmon needs ε₁ near −3.5 and a small ε₂.", "From 0.3 eV, the lowest energy that is looked at, to 1.22 eV the crystal is hyperbolic: ε₁ is negative for one polarisation and positive for another, and in both larger in size than ε₂. The loss matters least at 0.92 eV, where ε is −7.3 + 2.5i across c and 4.8 + 0.80i along c. Its upper end is set by the negative ε₁, and just beyond it ε is −1.5 + 1.5i across c.", "The remaining notes are on the crystal's structure and ground state.", "The crystal's relaxation began in space group Pmmm with 9 atoms in the primitive cell, and ended within 0.03 Å of the higher symmetry of space group P4/mmm.", "Another structure of this formula, one from the Materials Project in space group Fmmm, lies 15 meV per atom below the crystal.", "The crystal comes out as a metal with its U, which suits insulators: a U favours moments, and an order of charges or orbitals that would open a gap can be missed."]}, "run_times": {"this_property": ["Our DFT code, r²SCAN+U single point with independent-particle optics (9 atoms, 800 k-points, 58 empty bands, spin-polarised): 1.8 h on 16 vCPUs (AMD EPYC)."]}}